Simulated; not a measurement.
{"material": "amorphous Al₀.₉Hf₀.₁O₁.₁₃N₀.₂₈ on Si", "family": "amorphous insulators on silicon, germanium and other cubic channels", "design": {"channel": "Si", "host": "Al", "guest": "Hf", "share": 0.1, "nitrogen": 0.2}, "what": "band alignment of amorphous Al₀.₉Hf₀.₁O₁.₁₃N₀.₂₈ and Si(001), as the mean of 10 stacks", "method": "A stack is periodic, with two abrupt interfaces on Si(001), and has no native oxide, interlayer or hydrogen. No fixed charge is added. The insulator has just enough extra anions to take the electrons of the faces' cut bonds. The insulator was melted and quenched between the faces by the learned potential PET-MAD, with every mass set to 25 u, under restraints that keep the channel whole, its back bonds free of anions, the anions apart and the film unpolarised. Then r²SCAN relaxed it for up to about eight steps at one k-point, with the channel's inner planes held, and lined up the two sides by the potentials at their atoms. The insulator's edges are medians over 6 cells of the glass alone, which PET-MAD quenched and r²SCAN relaxed. They are from PBE0 with 1/ε∞ of exact exchange, in one snapshot of PET-MAD's zero-point and 300 K vibrations. The channel's edges are HSE06's at r²SCAN's lattice, with the valence edge raised as spin–orbit coupling raises r²SCAN's. The code is our DFT code, but for the channel's lattice and spin–orbit shift and the glass's ε∞, which are VASP's. VASP is version 6.6.1, in our patched build r9 for the channel, and our patched build r10 for the permittivity. Stacks and cells of the glass are tested by their structures, with limits of our own, and those that fail are left out of the means. A stack fails if no chain of bonds leads through its insulator, if it holds a molecule of N₂, or if it partly crystallised. A cell of the glass fails for either of the last two reasons, and also counts as partly crystallised if neighbouring cations' bond-order vectors q₆ overlap by over 0.5 on average. One with a bond between two anions is also run in r²SCAN on 2×2×2 k-points, and fails unless it has a gap of at least 0.5 eV there. Any that fail several tests are counted under only one. The method's own check against measurements was made without these tests. PET-MAD gives forces in two ways, as the gradient of its energy and by a quicker direct prediction, which needn't agree with it. The glass alone was quenched with the gradient. The stacks, and the glasses in the method's own check against measurements, were quenched with the direct forces. On average, the middles of the stacks' films are 94% as dense as the glass. The optical permittivity is from r²SCAN in VASP.", "check_against_measurements": {"summary": "This method failed its check, against internal photoemission from one group on 12 channels and photoemission from seven groups on silicon. Between channels, a change in the insulator's conduction edge over the channel's valence edge was 0.68 eV off (root mean square), where 0.5 was allowed and predicting no change gives 0.70. A change of insulator was 0.69 eV off for electrons, against 0.64, and 0.87 for holes, against 0.92. Without silica, both were about twice as far off as predicting no change. Against internal photoemission, the conduction edges of insulators other than silica lay 0.5 eV too low on silicon, on average, and 0.5 eV too high on germanium. Barriers for holes were 0.7 eV too high on average, and Al₂O₃'s and HfO₂'s on silicon 0.9 to 2.3 eV too high. Nine of the alloy channels weren't compared, SiGe among them. The channel's gap, which the barrier for electrons subtracts, is unchecked, as are the density, the permittivity and the bonds.", "properties": {}}, "caveats": ["The potential feels no long-range field, and it sets where the ions near the interface end up, and so the interface's dipole. Melting eight pairs again in r²SCAN moved their mean barriers by up to 0.7 eV, and the standard errors leave that out.", "A stack has a gap if r²SCAN gives it over 0.3 eV at its one k-point. The others are averaged in, and the mean is unsound if they are the majority.", "By our own rule, a cell is partly crystallised if its cations' strongest Bragg peak is over half a perfect crystal's. Glassy ones have 0.15 to 0.4 of it, and some lie between.", "The hybrid's gaps of these glasses can miss those of real films by about 2 eV either way. Silica's is 9.9 eV against a measured 8.9 (Afanas'ev and Stesmans, 2000)."], "why_null": "On silicon, melts by this potential put the conduction edges of Al₂O₃, AlN and ZrO₂ 0.9 to 1.7 eV below those from internal photoemission, so such melts' barriers are left null where the cations are mostly Al or mostly Zr.", "against_photoemission": "This very pair wasn't compared. In the check's Al₂O₃ on Si, the insulator's conduction edge over the channel's valence edge is 1.37 eV below the median of 4 series of measurements (whose values span 0.6 eV), and the barrier for holes is 1.87 eV above the median of 6 series of measurements (whose values span 1.0 eV). Nitrogen moves the valence edge, and this design may miss by another amount.", "percent_of_stacks_with_a_gap": 100.0, "channel_gap_ev": 1.117, "values": {"electron_barrier_ev": null, "hole_barrier_ev": null, "insulator_gap_ev": 5.821, "density_g_cm3": 3.823, "optical_permittivity": 3.201}, "standard_errors_of_sampling": {"electron_barrier_ev": null, "hole_barrier_ev": null, "insulator_gap_ev": 0.122, "density_g_cm3": 0.035, "optical_permittivity": 0.025}, "standard_deviation_between_stacks_ev": 0.432, "with_the_glass_edges_from": {"r2scan": {"electron_barrier_ev": null, "hole_barrier_ev": null}, "hse06": {"electron_barrier_ev": null, "hole_barrier_ev": null}, "dielectric_dependent_pbe0_at_rest": {"electron_barrier_ev": null, "hole_barrier_ev": null}}, "tests_of_the_structures": {"stacks": {"calculated": 10, "passed": 10}, "cells_of_the_glass": {"calculated": 6, "passed": 6}}, "definitions": "The barrier for holes is the channel's valence edge less the insulator's, and that for electrons is the insulator's conduction edge less the channel's. By our own rule, the glass's valence edge passes over one filled level for every 20 anions, which in oxides usually puts it 0.2 to 0.7 eV under the highest, and with nitrogen can put it further. Its conduction edge passes over up to as many empty levels that are spread over fewer than ten atoms.", "run_times": ["r²SCAN and HSE06 on the channel's crystal in our DFT code (8 atoms): 26 s on 16 vCPUs (Intel Xeon).", "melt and quench of the insulator on the channel with PET-MAD, 10 runs (240 atoms): 1,121 to 1,527 s each on 16 vCPUs (AMD EPYC).", "r²SCAN relaxation of the stack in our DFT code, 10 runs (240 atoms): 83 to 247 s each on 16 vCPUs (AMD EPYC, Intel Xeon).", "melt, quench and vibrations of the glass with PET-MAD, on its energy's gradient, 6 runs (123 atoms): 5,003 to 5,101 s each on 4 vCPUs (AMD EPYC).", "r²SCAN relaxation of the glass in our DFT code, 6 runs (123 atoms): 143 to 293 s each on 16 vCPUs (AMD EPYC).", "levels of the glass in our DFT code, once with HSE06 and twice with dielectric-dependent PBE0, 6 runs (123 atoms): 198 to 424 s each on 16 vCPUs (AMD EPYC, Intel Xeon)."]}